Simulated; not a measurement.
{"series": "Core levels after a step on bare Ag(111): HY dissociates at a bond to H", "what_changes": "the molecule HY", "about": "These values are gathered from the members' own records, and the series may have further members that aren't given here. A pair of members is compared in the methods that have both. The methods disagree on it if two put it in opposite orders, each by more than any stated margin, and it's otherwise too close to tell if one is within that margin. Signs are counted likewise. A percentage is null where the mean size is within the margin. Agreement between methods doesn't show that they're right.", "quantities": [{"quantity": "shift from the substrate's own line, of a surface atom that the species has changed, in eV", "methods_and_checks": ["Plane-wave PAW DFT in VASP 6.6.1, as the difference of total energies with and without a core hole, corrected on a surface for the hole's periodic images. Each functional takes the same structure, which r²SCAN+rVV10 in our DFT code relaxed, mostly from a learned potential's proposal. Each element's binding energies are tied to one measured line, so the functionals' agreement on their size shows little, and it's their changes between members that test them. The runs have a frozen core, and on our test molecules r²SCAN's 2p shifts of Al, Si, P and S were on average 6 to 7% larger than all-electron PySCF's, by up to 0.6 eV, and some metals' were off by as large a share or more. A small shift whose initial- and final-state parts nearly cancel can be off by a larger one. A member with unlike atoms of an element gives the sort that its note names. Unless the quantity names an element, that atom can be of another element from one member to the next, as the one that binds comes first. Outside metals each face has its own zero, its vacuum level, so a change of binding energy between faces includes that of their potentials, and spectra wouldn't show it as it stands. Members can differ in their site and coverage, and their own records have the known errors."], "members": [{"member": "H₂", "note": "3d5/2 of surface Ag bonded to 2 H and 9 Ag", "r²SCAN": 0.05, "RPBE": 0.09, "PBEsol": 0.11}, {"member": "H₂O", "note": "3d5/2 of surface Ag bonded to 9 Ag, and to O of the species", "r²SCAN": -0.4, "RPBE": -0.38, "PBEsol": -0.38}, {"member": "N₂H₄", "note": "3d5/2 of surface Ag bonded to 9 Ag, and to N of the species", "r²SCAN": -0.26, "RPBE": -0.24, "PBEsol": -0.24}], "agreement": {"margin": 0.1, "all methods": {"on_each_member's_sign": {"agree": 2, "disagree": 0, "too_close_to_tell": 1}, "on_each_pair's_order": {"agree": 3, "disagree": 0}}, "RPBE against r²SCAN": {"on_each_member's_sign": {"agree": 2, "disagree": 0, "too_close_to_tell": 1}, "on_each_pair's_order": {"agree": 3, "disagree": 0}, "mean_difference": 0.0267, "mean_absolute_difference_as_percent_of_the_mean_size": 11.3, "mean_absolute_difference_in_changes_between_members_as_percent_of_their_mean_size": 4.4}, "PBEsol against r²SCAN": {"on_each_member's_sign": {"agree": 2, "disagree": 0, "too_close_to_tell": 1}, "on_each_pair's_order": {"agree": 3, "disagree": 0}, "mean_difference": 0.0333, "mean_absolute_difference_as_percent_of_the_mean_size": 14.1, "mean_absolute_difference_in_changes_between_members_as_percent_of_their_mean_size": 8.9}}}]}